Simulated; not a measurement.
{"material": "amorphous La₀.₇Ga₀.₃O₁.₅ on GaN", "family": "amorphous insulators on GaN and silicon carbide", "design": {"channel": "GaN", "host": "La", "guest": "Ga", "share": 0.3, "nitrogen": 0}, "what": "one periodic stack of amorphous La₀.₇Ga₀.₃O₁.₅ and GaN(0001), with two interfaces", "formula": "Ga132La28H18N120O69", "method": "Quenched from the melt with the learned potential PET-MAD, and partly relaxed in r²SCAN with the channel's inner planes held. The barriers use this stack's line-up, HSE06 edges for the channel, and dielectric-dependent PBE0 edges for the vibrating glass. The channel is two mirrored halves, whose backs are capped with hydrogen and face each other across a gap.", "check_against_measurements": {"summary": "Barriers for holes were compared with 18 photoemission values from three groups, mostly of simple oxides on GaN. A change of insulator within one group's values was 0.63 eV off, against 1.03 eV for predicting no change, but among the metal oxides alone it was hardly better than predicting no change. Barriers for electrons failed the same check (1.6 eV off, no better than no change), and oxynitrides, the interface's own dipole and the other properties are unchecked.", "properties": {"barrier for holes": {"bar": "missed, with an error in a change of 0.63 eV, where 0.5 was allowed and predicting no change gives 1.03", "least_change_taken_as_resolved": "0.65 eV"}}, "failed": {"barrier for electrons": "an error in a change of 1.63 eV, against a bar of 0.50 and 1.60 for predicting no change"}}, "known_limit": "Against 12 measured cases on GaN and SiC, ten of this method's conduction edges were within about 0.8 eV, as often high as low. MgO's was about 3 eV too low, and that of an oxide of Al and Ti 1.5 eV too high. So a change in the barrier for electrons between insulators was no better than predicting none.", "caveats": ["By our own rule, a cell is partly crystallised if its cations' strongest Bragg peak is over half a perfect crystal's. Glassy ones have 0.15 to 0.4 of it, and some lie between.", "The hybrid's gaps of these glasses can miss those of real films by about 2 eV either way. Silica's is 9.9 eV against a measured 8.9 (Afanas'ev and Stesmans, 2000), and MgO's barriers on GaN are 2.3 eV for holes and 0.1 for electrons, against a measured 1.2 and 2.8 (Supardan and colleagues, 2019)."], "against_photoemission": "This very pair wasn't compared. In the check's La₂O₃ on GaN, the barrier for holes is 0.97 eV below one group's measured value. This design may miss by another amount.", "quench_ps": 13.8, "partly_crystallised": false, "strongest_bragg_peak_of_the_cations": 0.225, "barriers_ev": {"electrons": 1.5, "holes": 0.651}, "r2scan_gap_at_one_k_point_ev": 1.7, "largest_force_left_ev_angstrom": 0.081, "structure_from_learned_potential": {"lattice_angstrom": [[9.567, 5.524, 0.0], [-9.567, 5.524, 0.0], [0.0, 0.0, 46.35]], "sites_fractional": [["Ga", 0.9947, 0.5072, 0.6042], ["Ga", 0.1705, 0.8353, 0.6019], ["Ga", 0.9947, 0.9963, 0.6097], ["Ga", 0.1678, 0.3385, 0.6053], ["Ga", 0.3298, 0.6659, 0.6038], ["Ga", 0.3256, 0.1611, 0.605], ["Ga", 0.5021, 0.4899, 0.6035], ["Ga", 0.6611, 0.8323, 0.6104], ["Ga", 0.5028, 0.0012, 0.6046], ["Ga", 0.6593, 0.3265, 0.6037], ["Ga", 0.8304, 0.6661, 0.6004], ["Ga", 0.8392, 0.1748, 0.6071], ["N", 0.1641, 0.6655, 0.5899], ["N", 0.3367, 0.0024, 0.5901], ["N", 0.1576, 0.1635, 0.5927], ["N", 0.3383, 0.5017, 0.5916], ["N", 0.5001, 0.8318, 0.5918], ["N", 0.494, 0.3231, 0.5895], ["N", 0.6645, 0.6682, 0.5926], ["N", 0.8299, 0.9986, 0.5948], ["N", 0.6696, 0.1661, 0.5914], ["N", 0.824, 0.497, 0.5904], ["N", 0.9982, 0.8334, 0.5924], ["N", 0.0027, 0.3423, 0.5915], ["Ga", 0.1665, 0.666, 0.5483], ["Ga", 0.3352, 0.0015, 0.5486], ["Ga", 0.165, 0.1659, 0.55], ["Ga", 0.3336, 0.5, 0.5492], ["Ga", 0.5009, 0.8334, 0.5497], ["Ga", 0.499, 0.3315, 0.5483], ["Ga", 0.6652, 0.6678, 0.5493], ["Ga", 0.8327, 0.9995, 0.5512], ["Ga", 0.6674, 0.1661, 0.5493], ["Ga", 0.8322, 0.4987, 0.5481], ["Ga", 0.0005, 0.8352, 0.5489], ["Ga", 0.0002, 0.334, 0.5495], ["N", 0.0, 0.5, 0.5355], ["N", 0.1667, 0.8333, 0.5355], ["N", 0.0, 0.0, 0.5355], ["N", 0.1667, 0.3333, 0.5355], ["N", 0.3333, 0.6667, 0.5355], ["N", 0.3333, 0.1667, 0.5355], ["N", 0.5, 0.5, 0.5355], ["N", 0.6667, 0.8333, 0.5355], ["N", 0.5, 0.0, 0.5355], ["N", 0.6667, 0.3333, 0.5355], ["N", 0.8333, 0.6667, 0.5355], ["N", 0.8333, 0.1667, 0.5355], ["Ga", 0.0, 0.5, 0.4933], ["Ga", 0.1667, 0.8333, 0.4933], ["Ga", 0.0, 0.0, 0.4933], ["Ga", 0.1667, 0.3333, 0.4933], ["Ga", 0.3333, 0.6667, 0.4933], ["Ga", 0.3333, 0.1667, 0.4933], ["Ga", 0.5, 0.5, 0.4933], ["Ga", 0.6667, 0.8333, 0.4933], ["Ga", 0.5, 0.0, 0.4933], ["Ga", 0.6667, 0.3333, 0.4933], ["Ga", 0.8333, 0.6667, 0.4933], ["Ga", 0.8333, 0.1667, 0.4933], ["N", 0.1667, 0.6667, 0.4795], ["N", 0.3333, 1.0, 0.4795], ["N", 0.1667, 0.1667, 0.4795], ["N", 0.3333, 0.5, 0.4795], ["N", 0.5, 0.8333, 0.4795], ["N", 0.5, 0.3333, 0.4795], ["N", 0.6667, 0.6667, 0.4795], ["N", 0.8333, 1.0, 0.4795], ["N", 0.6667, 0.1667, 0.4795], ["N", 0.8333, 0.5, 0.4795], ["N", 0.0, 0.8333, 0.4795], ["N", 1.0, 0.3333, 0.4795], ["Ga", 0.1667, 0.6667, 0.4372], ["Ga", 0.3333, 1.0, 0.4372], ["Ga", 0.1667, 0.1667, 0.4372], ["Ga", 0.3333, 0.5, 0.4372], ["Ga", 0.5, 0.8333, 0.4372], ["Ga", 0.5, 0.3333, 0.4372], ["Ga", 0.6667, 0.6667, 0.4372], ["Ga", 0.8333, 1.0, 0.4372], ["Ga", 0.6667, 0.1667, 0.4372], ["Ga", 0.8333, 0.5, 0.4372], ["Ga", 0.0, 0.8333, 0.4372], ["Ga", 1.0, 0.3333, 0.4372], ["N", 0.0, 0.5, 0.4234], ["N", 0.1667, 0.8333, 0.4234], ["N", 0.0, 0.0, 0.4234], ["N", 0.1667, 0.3333, 0.4234], ["N", 0.3333, 0.6667, 0.4234], ["N", 0.3333, 0.1667, 0.4234], ["N", 0.5, 0.5, 0.4234], ["N", 0.6667, 0.8333, 0.4234], ["N", 0.5, 0.0, 0.4234], ["N", 0.6667, 0.3333, 0.4234], ["N", 0.8333, 0.6667, 0.4234], ["N", 0.8333, 0.1667, 0.4234], ["Ga", 0.0, 0.5, 0.3812], ["Ga", 0.1667, 0.8333, 0.3812], ["Ga", 0.0, 0.0, 0.3812], ["Ga", 0.1667, 0.3333, 0.3812], ["Ga", 0.3333, 0.6667, 0.3812], ["Ga", 0.3333, 0.1667, 0.3812], ["Ga", 0.5, 0.5, 0.3812], ["Ga", 0.6667, 0.8333, 0.3812], ["Ga", 0.5, 0.0, 0.3812], ["Ga", 0.6667, 0.3333, 0.3812], ["Ga", 0.8333, 0.6667, 0.3812], ["Ga", 0.8333, 0.1667, 0.3812], ["N", 0.1667, 0.6667, 0.3674], ["N", 0.3333, 1.0, 0.3674], ["N", 0.1667, 0.1667, 0.3674], ["N", 0.3333, 0.5, 0.3674], ["N", 0.5, 0.8333, 0.3674], ["N", 0.5, 0.3333, 0.3674], ["N", 0.6667, 0.6667, 0.3674], ["N", 0.8333, 1.0, 0.3674], ["N", 0.6667, 0.1667, 0.3674], ["N", 0.8333, 0.5, 0.3674], ["N", 0.0, 0.8333, 0.3674], ["N", 1.0, 0.3333, 0.3674], ["H", 0.3333, 1.0, 0.3454], ["H", 0.1667, 0.1667, 0.3454], ["H", 0.3333, 0.5, 0.3454], ["H", 0.5, 0.8333, 0.3454], ["H", 0.6667, 0.6667, 0.3454], ["H", 0.6667, 0.1667, 0.3454], ["H", 0.8333, 0.5, 0.3454], ["H", 0.0, 0.8333, 0.3454], ["H", 1.0, 0.3333, 0.3454], ["Ga", 0.0036, 0.5019, 0.9979], ["Ga", 0.1685, 0.8341, 0.0016], ["Ga", 0.9984, 0.9988, 0.0011], ["Ga", 0.1743, 0.33, 0.9986], ["Ga", 0.3341, 0.6639, 0.999], ["Ga", 0.3376, 0.1657, 0.0005], ["Ga", 0.5016, 0.5019, 0.0107], ["Ga", 0.6673, 0.8367, 0.0092], ["Ga", 0.5009, 0.0018, 0.0017], ["Ga", 0.6747, 0.3393, 0.9979], ["Ga", 0.8388, 0.6699, 0.9999], ["Ga", 0.8353, 0.1707, 0.9982], ["N", 0.1694, 0.6659, 0.0137], ["N", 0.3354, 0.0008, 0.0153], ["N", 0.169, 0.1639, 0.0141], ["N", 0.3338, 0.5007, 0.0147], ["N", 0.4983, 0.8316, 0.015], ["N", 0.5052, 0.3359, 0.0142], ["N", 0.67, 0.6699, 0.0153], ["N", 0.8335, 0.004, 0.0146], ["N", 0.6688, 0.1705, 0.0134], ["N", 0.8378, 0.5029, 0.0135], ["N", 0.0018, 0.8344, 0.0147], ["N", 0.0064, 0.3343, 0.0123], ["Ga", 0.1659, 0.6659, 0.0557], ["Ga", 0.333, 0.9998, 0.0567], ["Ga", 0.1673, 0.1668, 0.0559], ["Ga", 0.3299, 0.4999, 0.0572], ["Ga", 0.4972, 0.8329, 0.0573], ["Ga", 0.5009, 0.3302, 0.0571], ["Ga", 0.6697, 0.6677, 0.0585], ["Ga", 0.8361, 0.0037, 0.0572], ["Ga", 0.6677, 0.1677, 0.0556], ["Ga", 0.8344, 0.4998, 0.0555], ["Ga", 0.0008, 0.8336, 0.0563], ["Ga", 0.0009, 0.3341, 0.0549], ["N", 0.0, 0.5, 0.0698], ["N", 0.1667, 0.8333, 0.0698], ["N", 0.0, 0.0, 0.0698], ["N", 0.1667, 0.3333, 0.0698], ["N", 0.3333, 0.6667, 0.0698], ["N", 0.3333, 0.1667, 0.0698], ["N", 0.5, 0.5, 0.0698], ["N", 0.6667, 0.8333, 0.0698], ["N", 0.5, 0.0, 0.0698], ["N", 0.6667, 0.3333, 0.0698], ["N", 0.8333, 0.6667, 0.0698], ["N", 0.8333, 0.1667, 0.0698], ["Ga", 0.0, 0.5, 0.1121], ["Ga", 0.1667, 0.8333, 0.1121], ["Ga", 0.0, 0.0, 0.1121], ["Ga", 0.1667, 0.3333, 0.1121], ["Ga", 0.3333, 0.6667, 0.1121], ["Ga", 0.3333, 0.1667, 0.1121], ["Ga", 0.5, 0.5, 0.1121], ["Ga", 0.6667, 0.8333, 0.1121], ["Ga", 0.5, 0.0, 0.1121], ["Ga", 0.6667, 0.3333, 0.1121], ["Ga", 0.8333, 0.6667, 0.1121], ["Ga", 0.8333, 0.1667, 0.1121], ["N", 0.1667, 0.6667, 0.1259], ["N", 0.3333, 1.0, 0.1259], ["N", 0.1667, 0.1667, 0.1259], ["N", 0.3333, 0.5, 0.1259], ["N", 0.5, 0.8333, 0.1259], ["N", 0.5, 0.3333, 0.1259], ["N", 0.6667, 0.6667, 0.1259], ["N", 0.8333, 1.0, 0.1259], ["N", 0.6667, 0.1667, 0.1259], ["N", 0.8333, 0.5, 0.1259], ["N", 0.0, 0.8333, 0.1259], ["N", 1.0, 0.3333, 0.1259], ["Ga", 0.1667, 0.6667, 0.1681], ["Ga", 0.3333, 1.0, 0.1681], ["Ga", 0.1667, 0.1667, 0.1681], ["Ga", 0.3333, 0.5, 0.1681], ["Ga", 0.5, 0.8333, 0.1681], ["Ga", 0.5, 0.3333, 0.1681], ["Ga", 0.6667, 0.6667, 0.1681], ["Ga", 0.8333, 1.0, 0.1681], ["Ga", 0.6667, 0.1667, 0.1681], ["Ga", 0.8333, 0.5, 0.1681], ["Ga", 0.0, 0.8333, 0.1681], ["Ga", 1.0, 0.3333, 0.1681], ["N", 0.0, 0.5, 0.1819], ["N", 0.1667, 0.8333, 0.1819], ["N", 0.0, 0.0, 0.1819], ["N", 0.1667, 0.3333, 0.1819], ["N", 0.3333, 0.6667, 0.1819], ["N", 0.3333, 0.1667, 0.1819], ["N", 0.5, 0.5, 0.1819], ["N", 0.6667, 0.8333, 0.1819], ["N", 0.5, 0.0, 0.1819], ["N", 0.6667, 0.3333, 0.1819], ["N", 0.8333, 0.6667, 0.1819], ["N", 0.8333, 0.1667, 0.1819], ["Ga", 0.0, 0.5, 0.2241], ["Ga", 0.1667, 0.8333, 0.2241], ["Ga", 0.0, 0.0, 0.2241], ["Ga", 0.1667, 0.3333, 0.2241], ["Ga", 0.3333, 0.6667, 0.2241], ["Ga", 0.3333, 0.1667, 0.2241], ["Ga", 0.5, 0.5, 0.2241], ["Ga", 0.6667, 0.8333, 0.2241], ["Ga", 0.5, 0.0, 0.2241], ["Ga", 0.6667, 0.3333, 0.2241], ["Ga", 0.8333, 0.6667, 0.2241], ["Ga", 0.8333, 0.1667, 0.2241], ["N", 0.1667, 0.6667, 0.2379], ["N", 0.3333, 1.0, 0.2379], ["N", 0.1667, 0.1667, 0.2379], ["N", 0.3333, 0.5, 0.2379], ["N", 0.5, 0.8333, 0.2379], ["N", 0.5, 0.3333, 0.2379], ["N", 0.6667, 0.6667, 0.2379], ["N", 0.8333, 1.0, 0.2379], ["N", 0.6667, 0.1667, 0.2379], ["N", 0.8333, 0.5, 0.2379], ["N", 0.0, 0.8333, 0.2379], ["N", 1.0, 0.3333, 0.2379], ["H", 0.3333, 1.0, 0.26], ["H", 0.1667, 0.1667, 0.26], ["H", 0.3333, 0.5, 0.26], ["H", 0.5, 0.8333, 0.26], ["H", 0.6667, 0.6667, 0.26], ["H", 0.6667, 0.1667, 0.26], ["H", 0.8333, 0.5, 0.26], ["H", 0.0, 0.8333, 0.26], ["H", 1.0, 0.3333, 0.26], ["Ga", 0.7936, 0.4877, 0.662], ["La", 0.112, 0.3097, 0.7972], ["O", 0.3108, 0.6018, 0.7783], ["La", 0.4255, 0.1614, 0.8051], ["O", 0.8165, 0.6821, 0.9619], ["Ga", 0.0382, 0.053, 0.7416], ["O", 0.5729, 0.307, 0.9036], ["O", 0.3876, 0.4352, 0.8996], ["O", 0.9105, 0.7985, 0.8252], ["La", 0.697, 0.1526, 0.6793], ["O", 0.2159, 0.8, 0.75], ["O", 0.557, 0.6888, 0.8557], ["La", 0.2091, 0.2673, 0.8689], ["O", 0.8415, 0.5528, 0.8745], ["O", 0.0594, 0.9773, 0.7757], ["O", 0.6396, 0.8047, 0.6502], ["O", 0.3875, 0.338, 0.6922], ["O", 0.1984, 0.855, 0.6406], ["O", 0.006, 0.1244, 0.9022], ["O", 0.5493, 0.6655, 0.713], ["O", 0.7929, 0.0928, 0.8487], ["La", 0.7519, 0.811, 0.6922], ["O", 0.8666, 0.221, 0.645], ["O", 0.2168, 0.3356, 0.9603], ["La", 0.6745, 0.0209, 0.7669], ["O", 0.49, 0.9756, 0.9628], ["La", 0.4703, 0.5776, 0.806], ["O", 0.0608, 0.5168, 0.7309], ["O", 0.3453, 0.6703, 0.9595], ["O", 0.134, 0.025, 0.7116], ["Ga", 0.3453, 0.8446, 0.6567], ["La", 0.7834, 0.3068, 0.8487], ["La", 0.4272, 0.5628, 0.667], ["O", 0.1222, 0.2499, 0.746], ["La", 0.0434, 0.3421, 0.9327], ["O", 0.9735, 0.9911, 0.9623], ["La", 0.3423, 0.6903, 0.7291], ["O", 0.5174, 0.4559, 0.6418], ["O", 0.6216, 0.5399, 0.7686], ["Ga", 0.0299, 0.6632, 0.7418], ["O", 0.8244, 0.3993, 0.6919], ["Ga", 0.0019, 0.3219, 0.7338], ["O", 0.3267, 0.7336, 0.8514], ["Ga", 0.9014, 0.633, 0.8362], ["O", 0.6504, 0.827, 0.7939], ["O", 0.2707, 0.0942, 0.8901], ["Ga", 0.1526, 0.5358, 0.851], ["O", 0.8377, 0.2608, 0.8993], ["Ga", 0.4744, 0.283, 0.6631], ["O", 0.9521, 0.2284, 0.6995], ["La", 0.4026, 0.6607, 0.8944], ["O", 0.1824, 0.8427, 0.962], ["La", 0.1635, 0.028, 0.9359], ["O", 0.2531, 0.4918, 0.7022], ["O", 0.9538, 0.6261, 0.7789], ["O", 0.5455, 0.9672, 0.7268], ["O", 0.3109, 0.671, 0.644], ["Ga", 0.4516, 0.1858, 0.8764], ["La", 0.6413, 0.1483, 0.9303], ["La", 0.5729, 0.9112, 0.838], ["La", 0.3646, 0.0305, 0.7244], ["O", 0.0083, 0.8188, 0.9101], ["O", 0.6547, 0.3241, 0.6443], ["Ga", 0.3285, 0.8216, 0.9484], ["La", 0.4869, 0.4017, 0.94], ["O", 0.6719, 0.3554, 0.9587], ["La", 0.7494, 0.4001, 0.7726], ["O", 0.1877, 0.3707, 0.6446], ["O", 0.6877, 0.9503, 0.9054], ["O", 0.3111, 0.1602, 0.6445], ["La", 0.1452, 0.1898, 0.6755], ["O", 0.2226, 0.9566, 0.8246], ["O", 0.1564, 0.4958, 0.8903], ["O", 0.0016, 0.3945, 0.8306], ["O", 0.7412, 0.4852, 0.8216], ["O", 0.3402, 0.3438, 0.7896], ["O", 0.8776, 0.261, 0.7641], ["O", 0.4865, 0.2302, 0.7565], ["La", 0.2099, 0.8586, 0.873], ["O", 0.3639, 0.1756, 0.9615], ["La", 0.0534, 0.4477, 0.6732], ["O", 0.924, 0.726, 0.7237], ["La", 0.8173, 0.7611, 0.7717], ["O", 0.5095, 0.9921, 0.6447], ["O", 0.0901, 0.134, 0.8291], ["La", 0.814, 0.8504, 0.9261], ["O", 0.0784, 0.6625, 0.8414], ["O", 0.4385, 0.2971, 0.8481], ["O", 0.8307, 0.1777, 0.9591], ["O", 0.9693, 0.5592, 0.6419], ["Ga", 0.0655, 0.969, 0.8155], ["La", 0.4181, 0.3973, 0.7408], ["O", 0.2713, 0.8135, 0.6933], ["La", 0.6152, 0.5204, 0.8685], ["O", 0.2651, 0.4584, 0.8372], ["La", 0.2274, 0.7563, 0.7983], ["O", 0.5041, 0.0675, 0.8618], ["O", 0.8025, 0.6564, 0.6653], ["O", 0.0016, 0.5029, 0.9583], ["O", 0.6673, 0.6141, 0.9147], ["O", 0.8429, 0.9508, 0.7388], ["O", 0.503, 0.1724, 0.6901], ["Ga", 0.8392, 0.0974, 0.8864], ["O", 0.3357, 0.8322, 0.9096], ["La", 0.0458, 0.8132, 0.6758], ["La", 0.8822, 0.5791, 0.9262], ["O", 0.6625, 0.2167, 0.8042], ["O", 0.9931, 0.974, 0.6502], ["O", 0.455, 0.9408, 0.797]]}, "structure_after_r2scan": {"lattice_angstrom": [[9.567, 5.524, 0.0], [-9.567, 5.524, 0.0], [0.0, 0.0, 46.35]], "sites_fractional": [["Ga", 0.9957, 0.5057, 0.6029], ["Ga", 0.1699, 0.8349, 0.6012], ["Ga", 0.9952, 0.9966, 0.6088], ["Ga", 0.1677, 0.3382, 0.6052], ["Ga", 0.3303, 0.6657, 0.6034], ["Ga", 0.326, 0.1615, 0.6045], ["Ga", 0.5035, 0.4913, 0.6034], ["Ga", 0.6608, 0.8303, 0.6097], ["Ga", 0.5031, 0.0012, 0.6042], ["Ga", 0.6601, 0.3269, 0.6027], ["Ga", 0.8286, 0.6667, 0.6076], ["Ga", 0.8381, 0.1735, 0.6065], ["N", 0.1653, 0.6658, 0.5893], ["N", 0.3373, 0.003, 0.5897], ["N", 0.1584, 0.1643, 0.5923], ["N", 0.3382, 0.5011, 0.5914], ["N", 0.5001, 0.8318, 0.5915], ["N", 0.4941, 0.3238, 0.5893], ["N", 0.6659, 0.668, 0.5925], ["N", 0.8296, 0.9981, 0.5942], ["N", 0.6692, 0.1657, 0.5908], ["N", 0.8247, 0.5, 0.5909], ["N", 0.9967, 0.8317, 0.5927], ["N", 0.0027, 0.3405, 0.591], ["Ga", 0.1668, 0.6662, 0.5481], ["Ga", 0.3352, 0.0016, 0.5486], ["Ga", 0.1648, 0.1659, 0.55], ["Ga", 0.3339, 0.4999, 0.5494], ["Ga", 0.5012, 0.8333, 0.5497], ["Ga", 0.4989, 0.3317, 0.5483], ["Ga", 0.6673, 0.6681, 0.5502], ["Ga", 0.8325, 0.9993, 0.5512], ["Ga", 0.6673, 0.1662, 0.5491], ["Ga", 0.8319, 0.5008, 0.5491], ["Ga", 0.9982, 0.8332, 0.55], ["Ga", 0.0003, 0.3339, 0.5494], ["N", 0.0, 0.5, 0.5355], ["N", 0.1667, 0.8333, 0.5355], ["N", 0.0, 0.0, 0.5355], ["N", 0.1667, 0.3333, 0.5355], ["N", 0.3333, 0.6667, 0.5355], ["N", 0.3333, 0.1667, 0.5355], ["N", 0.5, 0.5, 0.5355], ["N", 0.6667, 0.8333, 0.5355], ["N", 0.5, 0.0, 0.5355], ["N", 0.6667, 0.3333, 0.5355], ["N", 0.8333, 0.6667, 0.5355], ["N", 0.8333, 0.1667, 0.5355], ["Ga", 0.0, 0.5, 0.4933], ["Ga", 0.1667, 0.8333, 0.4933], ["Ga", 0.0, 0.0, 0.4933], ["Ga", 0.1667, 0.3333, 0.4933], ["Ga", 0.3333, 0.6667, 0.4933], ["Ga", 0.3333, 0.1667, 0.4933], ["Ga", 0.5, 0.5, 0.4933], ["Ga", 0.6667, 0.8333, 0.4933], ["Ga", 0.5, 0.0, 0.4933], ["Ga", 0.6667, 0.3333, 0.4933], ["Ga", 0.8333, 0.6667, 0.4933], ["Ga", 0.8333, 0.1667, 0.4933], ["N", 0.1667, 0.6667, 0.4795], ["N", 0.3333, 1.0, 0.4795], ["N", 0.1667, 0.1667, 0.4795], ["N", 0.3333, 0.5, 0.4795], ["N", 0.5, 0.8333, 0.4795], ["N", 0.5, 0.3333, 0.4795], ["N", 0.6667, 0.6667, 0.4795], ["N", 0.8333, 1.0, 0.4795], ["N", 0.6667, 0.1667, 0.4795], ["N", 0.8333, 0.5, 0.4795], ["N", 0.0, 0.8333, 0.4795], ["N", 1.0, 0.3333, 0.4795], ["Ga", 0.1667, 0.6667, 0.4372], ["Ga", 0.3333, 1.0, 0.4372], ["Ga", 0.1667, 0.1667, 0.4372], ["Ga", 0.3333, 0.5, 0.4372], ["Ga", 0.5, 0.8333, 0.4372], ["Ga", 0.5, 0.3333, 0.4372], ["Ga", 0.6667, 0.6667, 0.4372], ["Ga", 0.8333, 1.0, 0.4372], ["Ga", 0.6667, 0.1667, 0.4372], ["Ga", 0.8333, 0.5, 0.4372], ["Ga", 0.0, 0.8333, 0.4372], ["Ga", 1.0, 0.3333, 0.4372], ["N", 0.0, 0.5, 0.4234], ["N", 0.1667, 0.8333, 0.4234], ["N", 0.0, 0.0, 0.4234], ["N", 0.1667, 0.3333, 0.4234], ["N", 0.3333, 0.6667, 0.4234], ["N", 0.3333, 0.1667, 0.4234], ["N", 0.5, 0.5, 0.4234], ["N", 0.6667, 0.8333, 0.4234], ["N", 0.5, 0.0, 0.4234], ["N", 0.6667, 0.3333, 0.4234], ["N", 0.8333, 0.6667, 0.4234], ["N", 0.8333, 0.1667, 0.4234], ["Ga", 0.0, 0.5, 0.3812], ["Ga", 0.1667, 0.8333, 0.3812], ["Ga", 0.0, 0.0, 0.3812], ["Ga", 0.1667, 0.3333, 0.3812], ["Ga", 0.3333, 0.6667, 0.3812], ["Ga", 0.3333, 0.1667, 0.3812], ["Ga", 0.5, 0.5, 0.3812], ["Ga", 0.6667, 0.8333, 0.3812], ["Ga", 0.5, 0.0, 0.3812], ["Ga", 0.6667, 0.3333, 0.3812], ["Ga", 0.8333, 0.6667, 0.3812], ["Ga", 0.8333, 0.1667, 0.3812], ["N", 0.1667, 0.6667, 0.3674], ["N", 0.3333, 1.0, 0.3674], ["N", 0.1667, 0.1667, 0.3674], ["N", 0.3333, 0.5, 0.3674], ["N", 0.5, 0.8333, 0.3674], ["N", 0.5, 0.3333, 0.3674], ["N", 0.6667, 0.6667, 0.3674], ["N", 0.8333, 1.0, 0.3674], ["N", 0.6667, 0.1667, 0.3674], ["N", 0.8333, 0.5, 0.3674], ["N", 0.0, 0.8333, 0.3674], ["N", 1.0, 0.3333, 0.3674], ["H", 0.3333, 1.0, 0.3454], ["H", 0.1667, 0.1667, 0.3454], ["H", 0.3333, 0.5, 0.3454], ["H", 0.5, 0.8333, 0.3454], ["H", 0.6667, 0.6667, 0.3454], ["H", 0.6667, 0.1667, 0.3454], ["H", 0.8333, 0.5, 0.3454], ["H", 0.0, 0.8333, 0.3454], ["H", 1.0, 0.3333, 0.3454], ["Ga", 0.0029, 0.5013, 0.997], ["Ga", 0.1679, 0.833, 0.0009], ["Ga", 0.9968, 0.9977, 0.0003], ["Ga", 0.1726, 0.3286, 0.9979], ["Ga", 0.3332, 0.6632, 0.9986], ["Ga", 0.3362, 0.1641, 0.9996], ["Ga", 0.5011, 0.5016, 0.0103], ["Ga", 0.6667, 0.8367, 0.0084], ["Ga", 0.5, 0.0007, 0.001], ["Ga", 0.6737, 0.3389, 0.9971], ["Ga", 0.8372, 0.6689, 0.9992], ["Ga", 0.8342, 0.1703, 0.9975], ["N", 0.1687, 0.6651, 0.0134], ["N", 0.3349, 0.0001, 0.015], ["N", 0.1681, 0.1628, 0.0138], ["N", 0.3329, 0.4997, 0.0145], ["N", 0.4975, 0.8308, 0.0149], ["N", 0.5039, 0.335, 0.0138], ["N", 0.6694, 0.6698, 0.0154], ["N", 0.8331, 0.0041, 0.0145], ["N", 0.6677, 0.1699, 0.0131], ["N", 0.8372, 0.5022, 0.0132], ["N", 0.001, 0.8333, 0.0143], ["N", 0.0056, 0.334, 0.0121], ["Ga", 0.1656, 0.6657, 0.0553], ["Ga", 0.333, 0.9997, 0.0563], ["Ga", 0.1671, 0.1665, 0.0555], ["Ga", 0.3296, 0.4998, 0.0568], ["Ga", 0.4971, 0.833, 0.0569], ["Ga", 0.5008, 0.3299, 0.0566], ["Ga", 0.6697, 0.6679, 0.0582], ["Ga", 0.836, 0.0038, 0.0568], ["Ga", 0.6675, 0.1676, 0.0551], ["Ga", 0.8345, 0.4998, 0.055], ["Ga", 0.0007, 0.8335, 0.0559], ["Ga", 0.0008, 0.3341, 0.0545], ["N", 0.0, 0.5, 0.0698], ["N", 0.1667, 0.8333, 0.0698], ["N", 0.0, 0.0, 0.0698], ["N", 0.1667, 0.3333, 0.0698], ["N", 0.3333, 0.6667, 0.0698], ["N", 0.3333, 0.1667, 0.0698], ["N", 0.5, 0.5, 0.0698], ["N", 0.6667, 0.8333, 0.0698], ["N", 0.5, 0.0, 0.0698], ["N", 0.6667, 0.3333, 0.0698], ["N", 0.8333, 0.6667, 0.0698], ["N", 0.8333, 0.1667, 0.0698], ["Ga", 0.0, 0.5, 0.1121], ["Ga", 0.1667, 0.8333, 0.1121], ["Ga", 0.0, 0.0, 0.1121], ["Ga", 0.1667, 0.3333, 0.1121], ["Ga", 0.3333, 0.6667, 0.1121], ["Ga", 0.3333, 0.1667, 0.1121], ["Ga", 0.5, 0.5, 0.1121], ["Ga", 0.6667, 0.8333, 0.1121], ["Ga", 0.5, 0.0, 0.1121], ["Ga", 0.6667, 0.3333, 0.1121], ["Ga", 0.8333, 0.6667, 0.1121], ["Ga", 0.8333, 0.1667, 0.1121], ["N", 0.1667, 0.6667, 0.1259], ["N", 0.3333, 1.0, 0.1259], ["N", 0.1667, 0.1667, 0.1259], ["N", 0.3333, 0.5, 0.1259], ["N", 0.5, 0.8333, 0.1259], ["N", 0.5, 0.3333, 0.1259], ["N", 0.6667, 0.6667, 0.1259], ["N", 0.8333, 1.0, 0.1259], ["N", 0.6667, 0.1667, 0.1259], ["N", 0.8333, 0.5, 0.1259], ["N", 0.0, 0.8333, 0.1259], ["N", 1.0, 0.3333, 0.1259], ["Ga", 0.1667, 0.6667, 0.1681], ["Ga", 0.3333, 1.0, 0.1681], ["Ga", 0.1667, 0.1667, 0.1681], ["Ga", 0.3333, 0.5, 0.1681], ["Ga", 0.5, 0.8333, 0.1681], ["Ga", 0.5, 0.3333, 0.1681], ["Ga", 0.6667, 0.6667, 0.1681], ["Ga", 0.8333, 1.0, 0.1681], ["Ga", 0.6667, 0.1667, 0.1681], ["Ga", 0.8333, 0.5, 0.1681], ["Ga", 0.0, 0.8333, 0.1681], ["Ga", 1.0, 0.3333, 0.1681], ["N", 0.0, 0.5, 0.1819], ["N", 0.1667, 0.8333, 0.1819], ["N", 0.0, 0.0, 0.1819], ["N", 0.1667, 0.3333, 0.1819], ["N", 0.3333, 0.6667, 0.1819], ["N", 0.3333, 0.1667, 0.1819], ["N", 0.5, 0.5, 0.1819], ["N", 0.6667, 0.8333, 0.1819], ["N", 0.5, 0.0, 0.1819], ["N", 0.6667, 0.3333, 0.1819], ["N", 0.8333, 0.6667, 0.1819], ["N", 0.8333, 0.1667, 0.1819], ["Ga", 0.0, 0.5, 0.2241], ["Ga", 0.1667, 0.8333, 0.2241], ["Ga", 0.0, 0.0, 0.2241], ["Ga", 0.1667, 0.3333, 0.2241], ["Ga", 0.3333, 0.6667, 0.2241], ["Ga", 0.3333, 0.1667, 0.2241], ["Ga", 0.5, 0.5, 0.2241], ["Ga", 0.6667, 0.8333, 0.2241], ["Ga", 0.5, 0.0, 0.2241], ["Ga", 0.6667, 0.3333, 0.2241], ["Ga", 0.8333, 0.6667, 0.2241], ["Ga", 0.8333, 0.1667, 0.2241], ["N", 0.1667, 0.6667, 0.2379], ["N", 0.3333, 1.0, 0.2379], ["N", 0.1667, 0.1667, 0.2379], ["N", 0.3333, 0.5, 0.2379], ["N", 0.5, 0.8333, 0.2379], ["N", 0.5, 0.3333, 0.2379], ["N", 0.6667, 0.6667, 0.2379], ["N", 0.8333, 1.0, 0.2379], ["N", 0.6667, 0.1667, 0.2379], ["N", 0.8333, 0.5, 0.2379], ["N", 0.0, 0.8333, 0.2379], ["N", 1.0, 0.3333, 0.2379], ["H", 0.3333, 1.0, 0.26], ["H", 0.1667, 0.1667, 0.26], ["H", 0.3333, 0.5, 0.26], ["H", 0.5, 0.8333, 0.26], ["H", 0.6667, 0.6667, 0.26], ["H", 0.6667, 0.1667, 0.26], ["H", 0.8333, 0.5, 0.26], ["H", 0.0, 0.8333, 0.26], ["H", 1.0, 0.3333, 0.26], ["Ga", 0.8012, 0.4866, 0.6585], ["La", 0.1039, 0.3045, 0.7964], ["O", 0.2975, 0.5914, 0.7775], ["La", 0.4154, 0.1553, 0.8046], ["O", 0.8029, 0.6733, 0.9617], ["Ga", 0.0346, 0.0494, 0.7412], ["O", 0.5643, 0.3006, 0.903], ["O", 0.3762, 0.4266, 0.8996], ["O", 0.9014, 0.791, 0.8239], ["La", 0.6981, 0.155, 0.679], ["O", 0.2018, 0.7947, 0.7481], ["O", 0.5477, 0.6824, 0.8553], ["La", 0.1991, 0.2584, 0.868], ["O", 0.8346, 0.5488, 0.8743], ["O", 0.0539, 0.9727, 0.7751], ["O", 0.643, 0.8024, 0.6497], ["O", 0.389, 0.335, 0.692], ["O", 0.2068, 0.8557, 0.6394], ["O", 0.9993, 0.119, 0.9016], ["O", 0.5563, 0.6694, 0.7116], ["O", 0.7838, 0.0838, 0.8484], ["La", 0.7573, 0.8128, 0.6911], ["O", 0.8628, 0.2172, 0.6444], ["O", 0.2128, 0.3328, 0.9597], ["La", 0.6683, 0.0212, 0.7666], ["O", 0.4899, 0.9713, 0.9623], ["La", 0.4593, 0.5711, 0.8058], ["O", 0.0573, 0.5146, 0.7288], ["O", 0.3461, 0.6692, 0.9591], ["O", 0.1298, 0.0207, 0.7109], ["Ga", 0.3514, 0.8444, 0.6566], ["La", 0.7714, 0.2959, 0.8476], ["La", 0.4277, 0.5618, 0.6673], ["O", 0.1174, 0.2457, 0.7451], ["La", 0.0397, 0.3388, 0.9314], ["O", 0.9671, 0.9847, 0.9619], ["La", 0.3417, 0.6917, 0.7293], ["O", 0.516, 0.4546, 0.6418], ["O", 0.6134, 0.5387, 0.768], ["Ga", 0.018, 0.6576, 0.7384], ["O", 0.8227, 0.406, 0.6904], ["Ga", 0.9982, 0.3201, 0.7334], ["O", 0.3161, 0.7261, 0.8504], ["Ga", 0.8903, 0.6261, 0.8361], ["O", 0.6411, 0.8219, 0.7928], ["O", 0.261, 0.0832, 0.8892], ["Ga", 0.1407, 0.5279, 0.8501], ["O", 0.8311, 0.2557, 0.8988], ["Ga", 0.4747, 0.2811, 0.6629], ["O", 0.9509, 0.2298, 0.6988], ["La", 0.3942, 0.6541, 0.8935], ["O", 0.1818, 0.8408, 0.9615], ["La", 0.1568, 0.0221, 0.935], ["O", 0.2592, 0.4897, 0.7037], ["O", 0.9358, 0.6225, 0.7747], ["O", 0.5418, 0.9659, 0.7263], ["O", 0.3158, 0.6707, 0.6435], ["Ga", 0.4422, 0.1782, 0.876], ["La", 0.6366, 0.1458, 0.9296], ["La", 0.5625, 0.9052, 0.8368], ["La", 0.3628, 0.0289, 0.7243], ["O", 0.9991, 0.8117, 0.9098], ["O", 0.6535, 0.3216, 0.6431], ["Ga", 0.3272, 0.8192, 0.9476], ["La", 0.4793, 0.3981, 0.9394], ["O", 0.6696, 0.3527, 0.958], ["La", 0.7375, 0.3946, 0.7719], ["O", 0.1859, 0.3694, 0.6445], ["O", 0.6808, 0.9452, 0.9054], ["O", 0.3111, 0.1606, 0.6438], ["La", 0.1453, 0.1901, 0.6757], ["O", 0.213, 0.9495, 0.8244], ["O", 0.1443, 0.4921, 0.8897], ["O", 0.9908, 0.3882, 0.8291], ["O", 0.7312, 0.4782, 0.8212], ["O", 0.3332, 0.3369, 0.7895], ["O", 0.8725, 0.2602, 0.7631], ["O", 0.4814, 0.2276, 0.7559], ["La", 0.197, 0.8465, 0.8721], ["O", 0.3597, 0.1696, 0.9607], ["La", 0.0581, 0.4509, 0.6742], ["O", 0.9152, 0.7148, 0.7165], ["La", 0.8051, 0.7586, 0.7712], ["O", 0.5149, 0.9912, 0.644], ["O", 0.0794, 0.1272, 0.8282], ["La", 0.8037, 0.8436, 0.9257], ["O", 0.0672, 0.6545, 0.8396], ["O", 0.4297, 0.2907, 0.8478], ["O", 0.8276, 0.1764, 0.9587], ["O", 0.9807, 0.5516, 0.6411], ["Ga", 0.0565, 0.9626, 0.8151], ["La", 0.4092, 0.3952, 0.7404], ["O", 0.2716, 0.8092, 0.6924], ["La", 0.6057, 0.5127, 0.868], ["O", 0.2535, 0.45, 0.8372], ["La", 0.2138, 0.7499, 0.7965], ["O", 0.5032, 0.0695, 0.86], ["O", 0.819, 0.6598, 0.6498], ["O", 0.0002, 0.5016, 0.9576], ["O", 0.6562, 0.6097, 0.9142], ["O", 0.8404, 0.9482, 0.7373], ["O", 0.4987, 0.1646, 0.6888], ["Ga", 0.8314, 0.0912, 0.8861], ["O", 0.333, 0.8307, 0.9089], ["La", 0.0541, 0.8205, 0.6735], ["La", 0.8715, 0.5705, 0.9256], ["O", 0.6541, 0.2061, 0.803], ["O", 0.9955, 0.9787, 0.6495], ["O", 0.4418, 0.9324, 0.7948]]}, "definitions": "The barrier for holes is the channel's valence edge less the insulator's, and that for electrons is the insulator's conduction edge less the channel's. By our own rule, the glass's valence edge passes over one filled level for every 20 anions, which in oxides usually puts it 0.2 to 0.7 eV under the highest, and with nitrogen can put it further. Its conduction edge passes over up to as many empty levels that are spread over fewer than ten atoms.", "run_times": ["r²SCAN and HSE06 on the channel's crystal (4 atoms): 11 s on 16 vCPUs (Intel Xeon).", "melt, quench and vibrations of the glass with PET-MAD, 6 runs (100 atoms): 1,603 to 2,159 s each on 4 vCPUs (AMD EPYC).", "r²SCAN relaxation of the glass in the DFT code, 6 runs (100 atoms): 119 to 457 s each on 16 vCPUs (AMD EPYC, Intel Xeon).", "levels of the glass in the DFT code, once with HSE06 and twice with dielectric-dependent PBE0, 6 runs (100 atoms): 349 to 1,596 s each on 16 vCPUs (AMD EPYC, Intel Xeon).", "melt and quench of the insulator on the channel with PET-MAD, 10 runs (277 atoms): 1,409 to 2,857 s each on 16 vCPUs (AMD EPYC).", "r²SCAN relaxation of the stack in the DFT code, 10 runs (367 atoms): 384 to 1,024 s each on 16 vCPUs (AMD EPYC, Intel Xeon)."]}